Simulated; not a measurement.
{"property": "migration barrier of a dopant or an impurity", "host": "YF3", "host_structure": "orthorhombic", "guest": "Ag", "defect": "interstitial Ag", "charge": 1, "unpaired_electrons": 0, "choice_of_charge": "A rough first look in r²SCAN tried the charges +2, +1 and 0. This one was taken as the lowest of those over part of the gap. It needn't be the stable one at a given Fermi level.", "definition": "The highest point of the lowest path that was found on which the guest can travel without end in at least one direction, counted from the defect's lowest form (a form is a relaxed local minimum), at a fixed charge and spin. As for diffusion in equilibrium, the path needn't pass through that form, though a guest that starts there has to get out of it first. The guest may take a host atom's site while that atom stays beside it (within 3.3 Å for the lowest form, unless the path has a lower one, and about 4.6 Å on the way, or 0.3 Å more in the larger cell). It leaves out the energy to form the defect, and any trapping at others.", "method": "Plane-wave PAW DFT in our DFT code, on the host's r²SCAN lattice, with the supercell fixed and all atoms free. Forms were relaxed from many starts and joined by climbing-image elastic bands, in r²SCAN at 420 eV, in 64 sites with one mean-value k-point. The search then went on from its low forms and hops in 256 sites with the Γ point. In all it took 69 relaxations and 43 bands in r²SCAN. r²SCAN's barrier is from single points on the deciding structures, at 520 eV with one mean-value k-point. HSE06's adds to each of those the change from r²SCAN to HSE06 in the 64-site cell, where both relaxed the forms and the bands. HSE06 had no search of its own. The barrier has no spin polarisation. Single points at 420 eV, with the searches' k-points, then tested the lowest form and the highest saddle against r²SCAN's triplet and, if that lay under 2.5 eV above, against a start with opposite spins. Warnings about magnetism can come from those. A charged cell has a uniform background, and no correction, which would nearly cancel in a barrier. There is no zero-point, thermal, spin–orbit or added dispersion term.", "known_errors": "Against measured barriers of interstitials, r²SCAN missed 13 in covalent semiconductors, mostly silicon, by 0.11 eV on average (at worst 0.75 too low); 5 of H, Li and He in TiO₂, SnO₂ and In₂O₃ by 0.42 eV on average (at worst 1.15 too low); and 10 loosely measured ones, most in nitrides, by 0.43 eV on average (at worst 1.15 too low). HSE06 did about as well. None was of a halogen or in HfO₂, ZrO₂ or Al₂O₃, and a measured barrier can include trapping or be along a harder direction. The search can miss a lower form or path. A second one, with other random starts and twice the effort, moved 3 of 97 barriers by over 0.1 eV. VASP, on the same structures, came within 0.02 eV of 18 r²SCAN barriers of closed-shell defects in hosts with a gap, on average, and 0.11 at worst.", "migration_barrier_eV": {"r2SCAN": 0.6, "HSE06": 0.58}, "r2SCAN_barrier_is_for_travel": "along [0 1 0]", "directions": {"about": "These are r²SCAN's as relaxed, and those by extent count from form A. Directions and planes are in the conventional cell, and stand for their equivalents, which together may span more dimensions than one path does. All but the lowest had a lighter search, and so are upper bounds.", "r2SCAN_barriers_by_extent_of_travel_eV": {"along [0 1 0]": 0.6, "in all three dimensions": 1.16}}, "path": {"about": "Structures and energies here are r²SCAN's as relaxed, before the final single points, and energies count from form A. A letter stands for all of a form's copies by symmetry, and a hop may be taken either way. Up to five of the lowest forms are listed, with those on the path. Other atoms than those named may lie well off their sites.", "forms": {"A": {"r2SCAN_energy_eV": 0.0, "is": "Ag between the sites. Nearest to the guest are 5 F at 2.12 to 2.33 Å and 1 F at 2.62 Å."}, "B": {"r2SCAN_energy_eV": 0.89, "is": "Ag between the sites, with a displaced Y atom 2.6 Å from it. Nearest to the guest are 7 F at 2.16 to 2.65 Å and 1 Y at 2.62 Å."}}, "hops": [{"hop": 1, "between": ["A", "A"], "largest_moves": "Ag by 2.5 Å", "r2SCAN_energies_along_it_eV": [0.0, 0.13, 0.47, 0.6, 0.47, 0.13, 0.0], "is_the_highest": true}, {"hop": 2, "between": ["A", "A"], "largest_moves": "Ag by 1.4 Å", "r2SCAN_energies_along_it_eV": [0.0, 0.06, 0.13, 0.06, 0.0]}], "a_sequence_of_hops_that_repeats": [1, 2], "at_the_highest_saddle": "Nearest to the guest are 3 F at 2.04 to 2.19 Å."}, "r2SCAN_as_relaxed_by_sites_in_the_supercell_eV": {"64": 0.65, "256": 0.6, "64, for the larger cell's form and saddle": 0.65}, "structures": {"about": "The cells are the host's r²SCAN ones. The atoms are those within 4.5 Å of the guest, in Å from it, as r²SCAN relaxed them. The saddle needn't lie beside the lowest form.", "space_group": "Pnma (62)", "conventional_cell_ang": [[6.374, 0.0, 0.0], [0.0, 6.862, 0.0], [0.0, 0.0, 4.377]], "supercell_ang": [[12.748, 0.0, -8.754], [-12.748, 0.0, -8.754], [0.0, 13.723, 8.754]], "lowest_form": ["Ag 0.00 0.00 0.00", "F -0.88 -1.55 -1.15", "F 2.11 0.22 0.37", "F -1.67 0.13 1.47", "F -0.14 2.31 0.09", "F 0.74 0.92 -2.01", "F 0.65 0.88 2.38", "F -2.41 0.89 -0.87", "Y 0.81 -1.42 2.22", "F 1.73 -2.37 0.30", "F -1.18 -2.40 1.39", "Y -2.76 -1.31 0.03", "Y 2.12 2.31 -0.65", "Y 0.46 -1.30 -2.97", "Y -1.22 2.24 2.22", "F -1.37 0.06 -3.13", "Y -1.20 2.23 -2.33", "F 2.62 -1.21 -2.12", "Y 3.73 -1.22 -0.11", "F 2.96 -1.27 2.29", "F 0.73 -3.38 -2.01", "F -0.57 -1.22 3.84", "F 3.02 2.31 1.49", "F 0.71 3.48 -2.01", "F 3.98 0.96 -0.91", "F 0.71 3.48 2.39", "F -2.46 3.46 -0.86", "F -2.51 -3.44 -0.79", "F -3.40 2.23 1.52", "F 0.77 -3.58 2.37", "F -1.42 -2.62 -3.23", "F -3.66 -1.26 -2.09"], "highest_saddle": ["Ag 0.00 0.00 0.00", "F -1.67 0.00 1.18", "F 1.58 -1.35 -0.69", "F 1.58 1.35 -0.69", "F -1.66 -1.23 -1.58", "F -1.66 1.23 -1.58", "F 0.22 -2.01 1.66", "F 0.22 2.01 1.66", "Y 0.40 0.00 -2.65", "F 2.14 0.00 1.85", "Y -0.05 0.00 2.86", "Y -3.22 0.00 -0.32", "Y 3.35 0.00 -0.13", "F -0.60 -3.41 -0.32", "F -0.60 3.41 -0.32", "F 0.31 -2.22 -2.68", "F 0.31 2.22 -2.68", "F 2.54 0.00 -2.61", "F -2.93 -2.16 0.56", "F -2.93 2.16 0.56", "Y 1.60 -3.44 0.34", "Y 1.60 3.44 0.34", "F -1.85 -1.40 3.06", "F -1.85 1.40 3.06", "F 3.48 -2.16 0.63", "F 3.48 2.16 0.63", "Y -1.63 -3.41 2.01", "Y -1.63 3.41 2.01", "F -1.03 0.00 -4.16", "F 1.36 -1.29 3.99", "F 1.36 1.29 3.99", "Y -1.61 -3.42 -2.37", "Y -1.61 3.42 -2.37"]}, "warnings_in_any_run_including_those_set_aside": {"cutoff_below_recommended": "The cutoff of 420 eV is below the recommended 500 eV."}, "run_times": ["a first look at one charge, with several r²SCAN relaxations side by side, in our DFT code (65 atoms): 97 s on 16 vCPUs (AMD EPYC).", "a stretch of the search, which is many r²SCAN relaxations and elastic bands, in our DFT code, 2 runs (65 to 257 atoms): 1,920 to 2,359 s each on 16 vCPUs (AMD EPYC).", "r²SCAN single point, in our DFT code, 2 runs (65 atoms): 15 to 17 s each on 16 vCPUs (AMD EPYC).", "r²SCAN single point, at the higher cutoff and on the finer mesh, in our DFT code, 2 runs (257 atoms): 78 to 84 s each on 16 vCPUs (AMD EPYC).", "relaxations in r²SCAN and then in HSE06, in our DFT code (65 atoms): 46 s on 16 vCPUs (AMD EPYC).", "elastic bands in r²SCAN and then in HSE06, with their ends' relaxations, in our DFT code (65 atoms): 222 s on 16 vCPUs (AMD EPYC).", "HSE06 single point, in our DFT code (65 atoms): 22 s on 16 vCPUs (AMD EPYC).", "r²SCAN single points that test a closed shell against spin-polarised states, in our DFT code, 3 runs (65 to 257 atoms): 31 to 209 s each on 16 vCPUs (AMD EPYC)."]}